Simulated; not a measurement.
{"material": "amorphous Si₀.₆Y₀.₄O₁.₅₄N₀.₁₇ on 4H-SiC", "family": "amorphous insulators on GaN and silicon carbide", "design": {"channel": "4H-SiC", "host": "Si", "guest": "Y", "share": 0.4, "nitrogen": 0.1}, "what": "one cell of amorphous Si₀.₆Y₀.₄O₁.₅₄N₀.₁₇", "formula": "Y16N6O63Si24", "method": "Quenched from the melt with the learned potential PET-MAD, which also gave the vibrations, and relaxed with its cell in r²SCAN (our DFT code). The gap with vibrations is from one snapshot, so its difference from the gap at rest is noisy. A gap is at Γ. It passes over one filled level for every 20 anions, and up to as many empty ones that are spread over fewer than ten atoms. The optical permittivity is from r²SCAN in VASP.", "check_against_measurements": {"summary": "Barriers for holes were compared with 18 photoemission values from three groups, mostly of simple oxides on GaN. A change of insulator within one group's values was 0.63 eV off, against 1.03 eV for predicting no change, but among the metal oxides alone it was hardly better than predicting no change. Barriers for electrons failed the same check (1.6 eV off, no better than no change), and oxynitrides, the interface's own dipole and the other properties are unchecked.", "properties": {"barrier for holes": {"bar": "missed, with an error in a change of 0.63 eV, where 0.5 was allowed and predicting no change gives 1.03", "least_change_taken_as_resolved": "0.65 eV"}}, "failed": {"barrier for electrons": "an error in a change of 1.63 eV, against a bar of 0.50 and 1.60 for predicting no change"}}, "known_limit": "Against 12 measured cases on GaN and SiC, ten of this method's conduction edges were within about 0.8 eV, as often high as low. MgO's was about 3 eV too low, and that of an oxide of Al and Ti 1.5 eV too high. So a change in the barrier for electrons between insulators was no better than predicting none.", "caveats": ["By our own rule, a cell is partly crystallised if its cations' strongest Bragg peak is over half a perfect crystal's. Glassy ones have 0.15 to 0.4 of it, and some lie between.", "The hybrid's gaps of these glasses can miss those of real films by about 2 eV either way. Silica's is 9.9 eV against a measured 8.9 (Afanas'ev and Stesmans, 2000), and MgO's barriers on GaN are 2.3 eV for holes and 0.1 for electrons, against a measured 1.2 and 2.8 (Supardan and colleagues, 2019)."], "quench_ps": 14.1, "partly_crystallised": false, "density_g_cm3": 3.381, "optical_permittivity_zz": 2.884, "gap_ev": {"r2scan": 4.535, "hse06": 5.493, "dielectric_dependent_pbe0": 7.103, "dielectric_dependent_pbe0_with_vibrations": 6.994}, "cations": {"Si": {"anions_around": 4.0, "median_bond_angstrom": 1.636}, "Y": {"anions_around": 6.375, "median_bond_angstrom": 2.31}}, "largest_force_left_ev_angstrom": 0.047, "structure_from_learned_potential": {"lattice_angstrom": [[11.633, 0.0, 0.0], [0.0, 11.633, 0.0], [0.0, 0.0, 11.633]], "sites_fractional": [["Y", 0.8931, 0.5244, 0.7363], ["O", 0.6348, 0.9744, 0.7873], ["N", 0.8374, 0.3224, 0.4123], ["Y", 0.479, 0.443, 0.4454], ["Si", 0.1915, 0.3515, 0.8685], ["Y", 0.1504, 0.8181, 0.8935], ["O", 0.8278, 0.9768, 0.6717], ["Si", 0.1779, 0.7609, 0.1254], ["Si", 0.2781, 0.5835, 0.2867], ["O", 0.2122, 0.197, 0.5499], ["Si", 0.9089, 0.0631, 0.0035], ["N", 0.4963, 0.6068, 0.866], ["O", 0.9702, 0.4179, 0.5931], ["Si", 0.3709, 0.9766, 0.3577], ["Si", 0.024, 0.7224, 0.6713], ["Si", 0.8782, 0.3195, 0.5529], ["Y", 0.8443, 0.8455, 0.5168], ["O", 0.6373, 0.6447, 0.252], ["Si", 0.6582, 0.3874, 0.7513], ["O", 0.1764, 0.0105, 0.863], ["O", 0.0732, 0.4223, 0.3729], ["O", 0.6904, 0.527, 0.766], ["O", 0.5632, 0.2737, 0.1014], ["Y", 0.3232, 0.2951, 0.6575], ["O", 0.1016, 0.7198, 0.5574], ["O", 0.881, 0.6222, 0.1417], ["Si", 0.6373, 0.2635, 0.5976], ["O", 0.27, 0.4209, 0.955], ["O", 0.6763, 0.7458, 0.82], ["O", 0.1648, 0.159, 0.045], ["N", 0.5041, 0.4995, 0.1236], ["O", 0.0124, 0.9748, 0.5381], ["O", 0.3659, 0.0766, 0.9967], ["O", 0.4267, 0.731, 0.6688], ["Y", 0.7371, 0.269, 0.0331], ["O", 0.8274, 0.0339, 0.4304], ["O", 0.0388, 0.8419, 0.7434], ["O", 0.3186, 0.436, 0.5329], ["O", 0.9388, 0.1897, 0.0679], ["Si", 0.5128, 0.6223, 0.1976], ["O", 0.4578, 0.3299, 0.2867], ["O", 0.0455, 0.1361, 0.3904], ["N", 0.5371, 0.3394, 0.6739], ["Y", 0.1284, 0.8419, 0.4173], ["Si", 0.1851, 0.1402, 0.4251], ["O", 0.6504, 0.1285, 0.6218], ["O", 0.6402, 0.8848, 0.9956], ["Y", 0.4315, 0.9017, 0.0647], ["O", 0.9479, 0.8194, 0.368], ["Si", 0.6108, 0.8613, 0.8609], ["O", 0.3565, 0.9812, 0.2172], ["O", 0.8259, 0.4193, 0.0972], ["Si", 0.948, 0.0851, 0.4753], ["O", 0.6948, 0.7824, 0.4126], ["O", 0.4713, 0.8388, 0.865], ["Y", 0.143, 0.5169, 0.5476], ["O", 0.573, 0.0207, 0.1509], ["O", 0.0677, 0.3249, 0.9327], ["O", 0.2555, 0.2209, 0.8459], ["O", 0.6657, 0.3957, 0.2728], ["O", 0.0643, 0.6052, 0.7338], ["O", 0.2917, 0.6993, 0.8578], ["Si", 0.6931, 0.6455, 0.3799], ["O", 0.2597, 0.84, 0.0469], ["O", 0.9586, 0.9482, 0.0545], ["O", 0.4654, 0.7236, 0.1183], ["O", 0.2496, 0.6434, 0.161], ["O", 0.6426, 0.9183, 0.5639], ["Si", 0.8338, 0.5469, 0.0328], ["Si", 0.4192, 0.7136, 0.8039], ["Si", 0.1592, 0.3563, 0.2857], ["Y", 0.0076, 0.0313, 0.7241], ["O", 0.8875, 0.7015, 0.6432], ["O", 0.8156, 0.5868, 0.388], ["Si", 0.7107, 0.2865, 0.3559], ["Y", 0.5245, 0.7718, 0.5225], ["O", 0.1237, 0.8221, 0.2335], ["Si", 0.0639, 0.2548, 0.0544], ["O", 0.4767, 0.0725, 0.3703], ["Si", 0.2449, 0.1085, 0.9375], ["O", 0.0729, 0.7306, 0.0397], ["O", 0.0789, 0.3343, 0.1692], ["O", 0.7582, 0.9099, 0.1964], ["Si", 0.69, 0.9712, 0.0947], ["Y", 0.9303, 0.806, 0.1825], ["O", 0.9311, 0.1848, 0.5788], ["Si", 0.5454, 0.3811, 0.1896], ["O", 0.1896, 0.3969, 0.7373], ["N", 0.7588, 0.3383, 0.6448], ["O", 0.6975, 0.1725, 0.2806], ["O", 0.7051, 0.5925, 0.9887], ["O", 0.6843, 0.3297, 0.8728], ["O", 0.5948, 0.5942, 0.4698], ["O", 0.4186, 0.5986, 0.3111], ["Y", 0.435, 0.1557, 0.196], ["O", 0.765, 0.0711, 0.029], ["O", 0.2068, 0.6328, 0.3913], ["O", 0.6104, 0.2854, 0.461], ["Si", 0.693, 0.0026, 0.6631], ["Y", 0.3657, 0.565, 0.001], ["Si", 0.6386, 0.6153, 0.8683], ["O", 0.2596, 0.4485, 0.2553], ["O", 0.4189, 0.8534, 0.4014], ["O", 0.225, 0.237, 0.323], ["Y", 0.898, 0.4648, 0.2819], ["O", 0.9049, 0.5364, 0.9159], ["N", 0.2427, 0.0081, 0.416], ["O", 0.9243, 0.0906, 0.8714], ["Y", 0.6594, 0.0012, 0.3485]]}, "structure_after_r2scan": {"lattice_angstrom": [[11.562, -0.044, -0.46], [-0.044, 11.534, 0.071], [-0.46, 0.071, 11.762]], "sites_fractional": [["Y", 0.9073, 0.5191, 0.7574], ["O", 0.6442, 0.9787, 0.7867], ["N", 0.8323, 0.3187, 0.4224], ["Y", 0.4716, 0.4415, 0.4323], ["Si", 0.1956, 0.3544, 0.8509], ["Y", 0.1341, 0.8033, 0.8907], ["O", 0.8231, 0.9623, 0.6635], ["Si", 0.1699, 0.7652, 0.1275], ["Si", 0.2756, 0.5875, 0.2829], ["O", 0.2264, 0.2008, 0.5394], ["Si", 0.9085, 0.0623, 0.0127], ["N", 0.4948, 0.6099, 0.8567], ["O", 0.9764, 0.4199, 0.6002], ["Si", 0.3608, 0.9715, 0.3484], ["Si", 0.0358, 0.71, 0.678], ["Si", 0.8802, 0.3206, 0.5622], ["Y", 0.8667, 0.838, 0.5207], ["O", 0.6334, 0.6549, 0.2617], ["Si", 0.6662, 0.3891, 0.7504], ["O", 0.1685, 0.0068, 0.8588], ["O", 0.0656, 0.4191, 0.3534], ["O", 0.6949, 0.5301, 0.7678], ["O", 0.5622, 0.2786, 0.0961], ["Y", 0.3358, 0.295, 0.6566], ["O", 0.1164, 0.6874, 0.5748], ["O", 0.8784, 0.6238, 0.154], ["Si", 0.6412, 0.2646, 0.5988], ["O", 0.2772, 0.4192, 0.944], ["O", 0.6773, 0.7486, 0.8174], ["O", 0.1626, 0.166, 0.0257], ["N", 0.5009, 0.5055, 0.1247], ["O", 0.0198, 0.9813, 0.5461], ["O", 0.3644, 0.0802, 0.9907], ["O", 0.413, 0.7414, 0.6639], ["Y", 0.7344, 0.27, 0.0352], ["O", 0.8294, 0.0312, 0.433], ["O", 0.0441, 0.8433, 0.7223], ["O", 0.3254, 0.4327, 0.5282], ["O", 0.9392, 0.2035, 0.0412], ["Si", 0.5087, 0.6276, 0.1987], ["O", 0.4585, 0.3263, 0.2753], ["O", 0.039, 0.1452, 0.3957], ["N", 0.5438, 0.3356, 0.6732], ["Y", 0.1535, 0.8255, 0.428], ["Si", 0.1832, 0.1423, 0.4179], ["O", 0.6616, 0.1291, 0.6168], ["O", 0.6573, 0.8817, 0.9952], ["Y", 0.4216, 0.9036, 0.0536], ["O", 0.9683, 0.8099, 0.3814], ["Si", 0.6188, 0.8656, 0.8609], ["O", 0.3545, 0.9793, 0.2082], ["O", 0.818, 0.4207, 0.1087], ["Si", 0.9511, 0.0891, 0.4807], ["O", 0.6946, 0.7883, 0.428], ["O", 0.4778, 0.8466, 0.86], ["Y", 0.1472, 0.4991, 0.5296], ["O", 0.5736, 0.0108, 0.1445], ["O", 0.0676, 0.3336, 0.9046], ["O", 0.2493, 0.2199, 0.8323], ["O", 0.6661, 0.3968, 0.2756], ["O", 0.0656, 0.6297, 0.7892], ["O", 0.2958, 0.7141, 0.8581], ["Si", 0.6896, 0.651, 0.3928], ["O", 0.2484, 0.8388, 0.0457], ["O", 0.9634, 0.9663, 0.0944], ["O", 0.4594, 0.7273, 0.1138], ["O", 0.2395, 0.6412, 0.156], ["O", 0.6129, 0.9231, 0.5648], ["Si", 0.8321, 0.548, 0.0429], ["Si", 0.4174, 0.7235, 0.7985], ["Si", 0.1543, 0.3579, 0.2715], ["Y", 0.0014, 0.0305, 0.7291], ["O", 0.9001, 0.6805, 0.6396], ["O", 0.8136, 0.5931, 0.4022], ["Si", 0.702, 0.2841, 0.3631], ["Y", 0.5108, 0.7695, 0.5227], ["O", 0.1339, 0.8179, 0.2427], ["Si", 0.0662, 0.2663, 0.0299], ["O", 0.4782, 0.0553, 0.3696], ["Si", 0.2399, 0.1096, 0.9279], ["O", 0.0543, 0.7422, 0.0449], ["O", 0.0905, 0.3453, 0.1423], ["O", 0.7606, 0.9056, 0.2087], ["Si", 0.6946, 0.9671, 0.1008], ["Y", 0.9346, 0.8093, 0.1966], ["O", 0.9355, 0.1845, 0.5878], ["Si", 0.5442, 0.3827, 0.1848], ["O", 0.1983, 0.4046, 0.7221], ["N", 0.7652, 0.3416, 0.6502], ["O", 0.6728, 0.1695, 0.291], ["O", 0.7043, 0.5944, 0.9883], ["O", 0.6959, 0.331, 0.8724], ["O", 0.592, 0.5942, 0.4729], ["O", 0.4183, 0.6045, 0.3067], ["Y", 0.4513, 0.1486, 0.1961], ["O", 0.7668, 0.0743, 0.0439], ["O", 0.2112, 0.6311, 0.3889], ["O", 0.6057, 0.2919, 0.463], ["Si", 0.6888, 0.997, 0.6588], ["Y", 0.367, 0.5721, 0.9898], ["Si", 0.6389, 0.6171, 0.8633], ["O", 0.2624, 0.4488, 0.2668], ["O", 0.3864, 0.84, 0.3982], ["O", 0.214, 0.2366, 0.3143], ["Y", 0.8781, 0.4695, 0.2923], ["O", 0.9052, 0.5315, 0.9351], ["N", 0.2378, 0.0101, 0.4039], ["O", 0.9154, 0.0505, 0.8799], ["Y", 0.6594, 0.9885, 0.3558]]}, "run_times": ["r²SCAN and HSE06 on the channel's crystal in our DFT code (8 atoms): 8 s on 16 vCPUs (Intel Xeon).", "melt, quench and vibrations of the glass with PET-MAD, 6 runs (109 atoms): 1,923 to 4,652 s each on 4 vCPUs (AMD EPYC).", "r²SCAN relaxation of the glass in our DFT code, 6 runs (109 atoms): 134 to 422 s each on 16 vCPUs (AMD EPYC, Intel Xeon).", "levels of the glass in our DFT code, once with HSE06 and twice with dielectric-dependent PBE0, 6 runs (109 atoms): 212 to 875 s each on 16 vCPUs (AMD EPYC, Intel Xeon).", "melt and quench of the insulator on the channel with PET-MAD, 10 runs (288 atoms): 916 to 1,949 s each on 16 vCPUs (AMD EPYC, Intel Xeon).", "r²SCAN relaxation of the stack in our DFT code, 10 runs (384 atoms): 210 to 417 s each on 16 vCPUs (AMD EPYC, Intel Xeon)."]}